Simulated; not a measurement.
{"formula": "Fe2GeP", "space_group": "P2_1/c", "property": "plasma frequency and Fermi velocity", "method": {"name": "r²SCAN", "program": "The DFT code and BoltzTraP2 26.3.1", "known_error": "In our tests on 28 metals, its plasma frequencies missed the measured ones by 13% in the median and were mostly too high, most of all in the magnets Fe and FeSn, at 1.7 and 2.6 times the measured."}, "notes": ["BoltzTraP2 interpolated the bands from 763 irreducible k-points. The sums over the Fermi surface are at 300 K, without spin–orbit coupling. The plasma frequency is Drude's, unscreened. All electrons are taken to have one mean free path λ, which isn't calculated. Correlations that make electrons heavier are left out.", "These are the figures of the magnetic order that is given, and can change much with that order.", "The remaining notes are on the crystal's structure and ground state.", "r²SCAN puts the magnetic metals Cr, Fe and Co too low in energy beside many of their compounds, so one that has been made can seem unstable, most of all where that element is among its competing phases.", "r²SCAN can give a metal moments that are too large, or that the real one lacks, and can choose the wrong order."], "values": {"plasma_frequency_eV": 1.31, "rms_fermi_velocity_1e5_m_per_s": 1.23, "resistivity_times_mean_free_path_1e-16_ohm_m2": 40.5, "lowest_plasma_frequency_eV": 1.21, "highest_plasma_frequency_eV": 1.45, "resistivity_times_mean_free_path_along_best_axis_1e-16_ohm_m2": 35.9, "resistivity_times_mean_free_path_along_worst_axis_1e-16_ohm_m2": 44.9}, "structure": {"cell": {"a": 6.512, "b": 5.935, "c": 5.161, "beta": 89.7}, "sites": [["Fe", "4e", 0.0949, 0.201, 0.0069], ["Fe", "4e", 0.3342, 0.7093, 0.4989], ["Ge", "4e", 0.3744, 0.099, 0.3033], ["P", "4e", 0.1113, 0.5516, 0.1907]], "relaxed_in": "r²SCAN", "starting_structure": "a guess, made by putting other elements into another crystal's structure, and relaxing or resizing it with learned potentials"}, "ground_state": {"method": "r²SCAN", "program": "dft", "energy_above_hull_meV_per_atom": 83, "magnetic_order": "antiferromagnetic"}, "notes_on_the_results": {"notes": ["The plasma frequency is 1.45 eV at 10° from [101], 1.25 along b and 1.21 at 3° from [10−1], with a root mean square of 1.31. On their own k-mesh, these sums have 0.53 states per eV and atom at the Fermi level.", "The resistivity times λ is 35.9 × 10⁻¹⁶ Ω m² at 14° from [101], 41.9 along b and 44.9 along [10−1], with a harmonic mean of 40.5."]}, "run_times": {"this_property": ["r²SCAN single point with band energies, 6 runs (16 atoms, 420 k-points, spin-polarised): from 64 s (bands at 115 k-points) to 2.3 min (bands at 320 k-points) on 16 vCPUs (AMD EPYC), summing to 11 min.", "BoltzTraP2, band interpolation and Boltzmann transport, 3 runs (16 atoms, 14 bands): from 6 s (115 irreducible k-points) to 8 s (763 irreducible k-points) on 4 vCPUs (AMD EPYC), summing to 20 s.", "Together these used 3.0 vCPU-hours."]}}